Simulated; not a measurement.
{"title": "SiH₂Cl₂(g) → SiHCl₂* + H*, at the two atoms of one dimer (bare Si and bare Si) on Si(001)-2×1, with one Sn atom just under the site", "sort": "dissociative adsorption", "process": "epitaxy on Si from the vapour, or its doping, pretreatment or contamination", "equation": "SiH₂Cl₂(g) → SiHCl₂* + H*", "surface": "Si(001)-2×1, with one Sn atom just under the site: rows of dimers, eight to a cell. It is clean. The site is the two atoms of one dimer (Si and Si), which are bare. In the equation, * marks a group on the surface.", "molecules": ["dichlorosilane"], "series": [{"series": "dissociative adsorption, as a guest atom changes (reaction: SiH₂Cl₂(g) → SiHCl₂* + H*; crystal: Si; face: (001)-2×1; cover of the other sites: none; at the two atoms of one dimer (bare Si and bare Si))", "what_changes": "a guest atom", "here": "with one Sn atom just under the site"}, {"series": "dissociative adsorption, as the reaction changes (crystal: Si; face: (001)-2×1; cover of the other sites: none; a guest atom: with one Sn atom just under the site; at the two atoms of one dimer (bare Si and bare Si))", "what_changes": "the reaction", "here": "SiH₂Cl₂(g) → SiHCl₂* + H*"}], "method": {"slab": "The slab has 7 atomic layers, and was built at the bulk's r²SCAN+rVV10 lattice constants. Its lowest two layers are held, as is the underside's ending of H. The top's reconstruction and cover were chosen, and weren't tested against others. For this record DFT relaxed all but the 64 held atoms of the slab's 144 (SnSi₁₁₁H₃₂), in a periodic cell of 15.37 by 15.37 Å at 90° (2.36 nm²) that is 27.5 Å high.", "dft": "Plane-wave PAW DFT in our DFT code, with a cutoff of 510 eV (around which the plane waves fade out), the single k-point (0.25, 0.25), Gaussian smearing of 0.02 eV and a dipole correction. Each gas is one molecule in a box, at the same cutoff. Structures were converged on r²SCAN+rVV10's own forces, to 0.03 eV/Å unless a doubt says otherwise, by our optimiser, in which a learned potential only chooses the next point. Each energy is then a single point with a search for lower electronic states, magnetic ones included. The values in HSE06-D3(BJ), rev-vdW-DF2 and RPBE are such single points on r²SCAN+rVV10's structures, and not those methods' own minima or saddles. RPBE has no dispersion term, so can put a state that dispersion binds, as it does a large adsorbed molecule, far too high.", "search": "Paths were searched with the potential PET-MAD (PET-MAD-S 1.6, learned from r²SCAN without spin), with D3(BJ) added. From 2 choices of reacting atoms it relaxed 213 poses with the bonds half made, tried to climb from 32 of them to saddles, and drove the bonds from 20 other starts, and found 13 paths, repeats included. Some of those tries were on this slab with its other bare atoms of group IV capped by H, since the potential can let them catch the fragments. A saddle from there was only a first guess on the bare slab. 4 of the lowest paths were then tried in DFT. The record gives one that runs downhill from the gas if there is one, and otherwise the lowest, preferring those without side reactions. Each saddle has a negative curvature in DFT, and was followed down on both sides. A lower path, or another reaction altogether, may exist. Any barrier between the gas and the path's start wasn't searched for in DFT.", "zero_point_terms": "They are harmonic, from the vibrations of 11 atoms at and around the reacting bonds, with all the others held. Each is for r²SCAN+rVV10's own states, and needn't suit a method whose value is between others.", "warnings": "The optimiser's points go through the program's interface for dynamics, which can warn of a trajectory's energy whenever the search jumps to an unrelated structure. A real change of electronic state at a given structure shows against its single point, and is then listed as a doubt."}, "known_errors": ["This sort of step missed our check against measurements. Against 3 measured activation energies of hydrides' and HCl's sticking on Si(001) and Ge(001), with zero-point terms added and the lowest of our mechanisms for each, r²SCAN+rVV10 was off by 0.33 eV on average (98% of their mean size), and too low in each. On the same structures the error was 0.26 eV (77%) in HSE06-D3(BJ), 0.21 eV (62%) in rev-vdW-DF2, 0.19 eV (57%) in RPBE. An apparent activation energy of sticking is only a rough measure of the saddle's energy from the gas.", "In 94 random steps of this kind, a second search with two to four times the tries found a path more than 0.1 eV lower, or one with no barrier, in 6, where barriers averaged 1.0 eV. Six slower ones hadn't ended, and neither search can find a mechanism that wasn't among its routes.", "On our structures, mostly of non-metals, VASP's single points repeated 133 of r²SCAN+rVV10's barriers to 0.008 eV on average (1% of their mean size), and 159 reaction energies to 0.012 eV (1%). A finer k-mesh moved such values by under 0.01 eV on average (under 1%), and by 0.17 eV at most.", "Energies are electronic ones, extrapolated to no smearing, with no zero-point, thermal or entropy terms and no spin–orbit coupling. They hold for this slab and coverage, and the slab's size wasn't varied for this case."], "doubts": ["Some of these results are doubtful; see the notes after them."], "reacting_bonds": {"site_and_mechanism": "SiHCl₂ goes to a surface Si atom and H to the other", "bonds_to_form": ["Si145–Si12", "H148–Si11"], "bonds_to_break": ["Si145–H148"]}, "outcome": "One saddle was found on the path.", "values": [{"quantity": "barrier", "definition": "The energy of the saddle less that of the path's start.", "eV": {"r²SCAN+rVV10": 0.16, "HSE06-D3(BJ)": 0.17, "rev-vdW-DF2": 0.2, "RPBE": 0.18}, "agreement": "The slab's 3 methods with dispersion span 0.04 eV, or 25% of r²SCAN+rVV10's value.", "zero_point_term_to_add_eV": {"r²SCAN+rVV10": -0.01}}, {"quantity": "saddle's energy from the gas", "definition": "The energy of the saddle less that of the reactants apart. It's negative where the saddle lies below the gas's level.", "eV": {"r²SCAN+rVV10": -0.23, "HSE06-D3(BJ)": -0.35, "rev-vdW-DF2": -0.14, "RPBE": 0.37}, "agreement": "The slab's 3 methods with dispersion agree on the sign, and span 0.21 eV, or 91% of r²SCAN+rVV10's value. RPBE, without dispersion, has the opposite sign to r²SCAN+rVV10.", "zero_point_term_to_add_eV": {"r²SCAN+rVV10": -0.01}}, {"quantity": "reverse barrier", "definition": "The energy of the saddle less that of the path's end.", "eV": {"r²SCAN+rVV10": 2.12, "HSE06-D3(BJ)": 2.12, "rev-vdW-DF2": 1.99, "RPBE": 1.92}, "agreement": "The slab's 3 methods with dispersion span 0.13 eV, or 6% of r²SCAN+rVV10's value.", "zero_point_term_to_add_eV": {"r²SCAN+rVV10": -0.03}}, {"quantity": "largest rise", "definition": "Each method's own largest rise from one state to a later one, between the reactants and the products, among the states that it calculated. In r²SCAN+rVV10 it's from the path's start to the saddle.", "eV": {"r²SCAN+rVV10": 0.16, "HSE06-D3(BJ)": 0.17, "rev-vdW-DF2": 0.2, "RPBE": 0.37}, "agreement": "The slab's 3 methods with dispersion span 0.04 eV, or 25% of r²SCAN+rVV10's value.", "zero_point_term_to_add_eV": {"r²SCAN+rVV10": -0.01}}, {"quantity": "adsorption energy", "definition": "The energy of the path's start less that of the reactants apart. It's negative where the gas binds, before it reacts. Only places near the reacting sites were searched.", "eV": {"r²SCAN+rVV10": -0.39, "HSE06-D3(BJ)": -0.53, "rev-vdW-DF2": -0.34, "RPBE": 0.19}, "agreement": "The slab's 3 methods with dispersion agree on the sign, and span 0.19 eV, or 49% of r²SCAN+rVV10's value. RPBE, without dispersion, has the opposite sign to r²SCAN+rVV10.", "zero_point_term_to_add_eV": {"r²SCAN+rVV10": 0.01}}, {"quantity": "reaction energy", "definition": "The energy of the path's end less that of the reactants apart. It's negative where the step releases energy. The product is the minimum in which this path ends, and may not be the lowest.", "eV": {"r²SCAN+rVV10": -2.35, "HSE06-D3(BJ)": -2.47, "rev-vdW-DF2": -2.13, "RPBE": -1.55}, "agreement": "The slab's 3 methods with dispersion agree on the sign, and span 0.34 eV, or 14% of r²SCAN+rVV10's value. RPBE, without dispersion, has the same sign as r²SCAN+rVV10.", "zero_point_term_to_add_eV": {"r²SCAN+rVV10": 0.02}}, {"quantity": "reaction energy to the lowest product found", "definition": "The same equation's energy, to the lowest product of a separate search over sites and conformers, which a learned potential proposed and DFT relaxed. No path to that product was calculated. This case's series take this value. Its route or site, before it relaxed: SiHCl₂ goes to a surface Si atom and H to the other. In it Si11 is bonded to H148, Si27, Si12 and Sn23; Si12 is bonded to Si145, Si28, Si24 and Si11; Si145 is bonded to H149, Cl146, Cl147 and Si12; H148 is bonded to Si11.", "eV": {"r²SCAN+rVV10": -2.45, "HSE06-D3(BJ)": -2.58, "rev-vdW-DF2": -2.23, "RPBE": -1.58}, "agreement": "The slab's 3 methods with dispersion agree on the sign, and span 0.35 eV, or 14% of r²SCAN+rVV10's value. RPBE, without dispersion, has the same sign as r²SCAN+rVV10."}], "rate_constants": {"about": "log₁₀ of rates in s⁻¹ over one saddle at one site, by harmonic transition-state theory. Each takes its method's energies, and r²SCAN+rVV10's quantum vibrations of the atoms that the zero-point terms cover, with those under 50 cm⁻¹ raised to that. The spread is that of the methods with dispersion. It isn't the whole error, since tunnelling, other paths, anharmonic motion and the other atoms' entropy are left out. None is given where a barrier is too low for the theory, or from a molecule that the method binds by under 3kT. They haven't been checked against measurements, and aren't rates of growth or etching.", "tables": [{"of": "From the gas over the saddle. It's for a free site and an ideal gas at 1 Torr, and holds while adsorbed molecules mostly desorb again. None is given where they would mostly fill the site.", "rates": [{"celsius": 400, "log10_per_second": {"r²SCAN+rVV10": 2.4, "HSE06-D3(BJ)": 3.3, "rev-vdW-DF2": 1.7, "RPBE": -2.1}, "spread_in_decades": 1.6}, {"celsius": 600, "log10_per_second": {"r²SCAN+rVV10": 2.2, "HSE06-D3(BJ)": 2.9, "rev-vdW-DF2": 1.6, "RPBE": -1.3}, "spread_in_decades": 1.3}, {"celsius": 800, "log10_per_second": {"r²SCAN+rVV10": 2.1, "HSE06-D3(BJ)": 2.7, "rev-vdW-DF2": 1.7, "RPBE": -0.7}, "spread_in_decades": 1.0}, {"celsius": 1000, "log10_per_second": {"r²SCAN+rVV10": 2.1, "HSE06-D3(BJ)": 2.5, "rev-vdW-DF2": 1.7, "RPBE": -0.3}, "spread_in_decades": 0.8}]}, {"of": "From the path's start over the saddle. The molecule can desorb instead, so this doesn't rank gases by how readily they react.", "rates": [{"celsius": 400, "log10_per_second": {"r²SCAN+rVV10": 11.0, "HSE06-D3(BJ)": 10.9, "rev-vdW-DF2": 10.7, "RPBE": null}, "spread_in_decades": 0.3}, {"celsius": 600, "log10_per_second": {"r²SCAN+rVV10": 11.3, "HSE06-D3(BJ)": 11.2, "rev-vdW-DF2": 11.1, "RPBE": null}, "spread_in_decades": 0.2}, {"celsius": 800, "log10_per_second": {"r²SCAN+rVV10": 11.4, "HSE06-D3(BJ)": 11.4, "rev-vdW-DF2": 11.3, "RPBE": null}, "spread_in_decades": 0.1}, {"celsius": 1000, "log10_per_second": {"r²SCAN+rVV10": 11.5, "HSE06-D3(BJ)": 11.5, "rev-vdW-DF2": 11.4, "RPBE": null}, "spread_in_decades": 0.1}]}, {"of": "Backwards from the path's end over the saddle.", "rates": [{"celsius": 400, "log10_per_second": {"r²SCAN+rVV10": -2.8, "HSE06-D3(BJ)": -2.8, "rev-vdW-DF2": -1.9, "RPBE": -1.3}, "spread_in_decades": 0.9}, {"celsius": 600, "log10_per_second": {"r²SCAN+rVV10": 0.8, "HSE06-D3(BJ)": 0.8, "rev-vdW-DF2": 1.5, "RPBE": 2.0}, "spread_in_decades": 0.7}, {"celsius": 800, "log10_per_second": {"r²SCAN+rVV10": 3.1, "HSE06-D3(BJ)": 3.1, "rev-vdW-DF2": 3.7, "RPBE": 4.0}, "spread_in_decades": 0.6}, {"celsius": 1000, "log10_per_second": {"r²SCAN+rVV10": 4.6, "HSE06-D3(BJ)": 4.6, "rev-vdW-DF2": 5.1, "RPBE": 5.4}, "spread_in_decades": 0.5}]}]}, "notes": ["HSE06-D3(BJ)'s values are less sure, since the program warned of the surface before the step, the path's start, the saddle and the path's end (dispersion reference change)."], "states": {"about": "All of these are r²SCAN+rVV10's, unless a key names another method. An atom's number is its place in the cell, and a bonded neighbour is any atom within about 1.3 times the sum of the covalent radii, which at a saddle can be a mere contact. Energies count from the surface before the step, with any arriving gas far away. An imaginary wavenumber is from DFT's curvature along a direction that the optimiser's model gave, so its size is a lower limit. Stiff vibrations are the harmonic ones above 1300 cm⁻¹, of the atoms around the reacting bonds alone. Bader's charges are left out where their basins were doubtful, and on a slab with covalent bonds between like atoms, where their signs can mislead. Löwdin's are on another scale, and are too positive by the electrons that their orbitals miss, as their mean shows. A slab's gap and edges are those of the whole thin slab at its k-points, surface states and underside included, so they aren't the material's own. Those points omit Γ, so they can overstate even the slab's gap, and serve only to compare states. Where a molecule has no bound empty level, its LUMO is a state of its box. The dipole is the whole cell's, and is positive where its positive end is on top.", "in_order": [{"state": "the surface before the step", "is": "a minimum", "bonded_neighbours_Å": {"Si11": "Si27 2.33, Si12 2.33, Sn23 2.53", "Si12": "Si11 2.33, Si28 2.38, Si24 2.39"}, "loewdin_charges_e": {"Si11": 0.18, "Si12": -0.12, "mean of all atoms": 0.04}, "gap_eV": {"r²SCAN+rVV10": 0.62, "HSE06-D3(BJ)": 1.0}, "band_edges_from_the_vacuum_eV": {"r²SCAN+rVV10": {"highest_filled": -5.36, "lowest_empty": -4.73}, "HSE06-D3(BJ)": {"highest_filled": -5.52, "lowest_empty": -4.52}}, "dipole_e_Å": -0.32}, {"state": "the arriving gas", "is": "a molecule of SiH₂Cl₂", "lengths_Å": {"Si145–H148": 1.47}, "stiff_vibrations_per_cm": [2268, 2280], "bonded_neighbours_Å": {"Si145": "H148 1.47, H149 1.47, Cl146 2.04, Cl147 2.04", "H148": "Si145 1.47"}, "loewdin_charges_e": {"Si145": 0.97, "H148": -0.08, "mean of all atoms": 0.07}, "homo_lumo_gap_eV": {"r²SCAN+rVV10": 7.38, "HSE06-D3(BJ)": 8.03}}, {"state": "the path's start", "is": "a minimum", "energy_eV": -0.39, "lengths_Å": {"Si145–Si12": 3.88, "H148–Si11": 1.83, "Si145–H148": 1.54}, "stiff_vibrations_per_cm": [1846, 2295], "bonded_neighbours_Å": {"Si11": "H148 1.83, Si27 2.34, Si12 2.38, Sn23 2.56", "Si12": "Si11 2.38, Si28 2.38, Si24 2.40", "Si145": "H149 1.47, H148 1.54, Cl146 2.02, Cl147 2.02", "H148": "Si145 1.54, Si11 1.83"}, "loewdin_charges_e": {"Si11": 0.17, "Si12": -0.18, "Si145": 1.0, "H148": -0.09, "mean of all atoms": 0.04}, "gap_eV": {"r²SCAN+rVV10": 0.64, "HSE06-D3(BJ)": 1.02}, "dipole_e_Å": -0.1}, {"state": "the saddle", "is": "a saddle", "energy_eV": -0.23, "lengths_Å": {"Si145–Si12": 2.87, "H148–Si11": 1.66, "Si145–H148": 1.62}, "angles_deg": {"H148–Si145–Si12": 81, "Si145–H148–Si11": 116}, "imaginary_wavenumber_per_cm": 81, "stiff_vibrations_per_cm": [1312, 1596, 2269], "bonded_neighbours_Å": {"Si11": "H148 1.66, Si27 2.34, Si12 2.37, Si145 2.79, Sn23 2.57", "Si12": "Si28 2.36, Si11 2.37, Si24 2.38, Si145 2.87", "Si145": "H149 1.47, H148 1.62, Cl146 2.04, Cl147 2.08, Si11 2.79, Si12 2.87", "H148": "Si145 1.62, Si11 1.66"}, "loewdin_charges_e": {"Si11": 0.18, "Si12": -0.17, "Si145": 0.95, "H148": -0.06, "mean of all atoms": 0.04}, "gap_eV": {"r²SCAN+rVV10": 0.64, "HSE06-D3(BJ)": 1.02}, "dipole_e_Å": -0.34}, {"state": "the path's end", "is": "a minimum", "energy_eV": -2.35, "lengths_Å": {"Si145–Si12": 2.34, "H148–Si11": 1.49, "Si145–H148": 4.1}, "stiff_vibrations_per_cm": [2174, 2201], "bonded_neighbours_Å": {"Si11": "H148 1.49, Si27 2.35, Si12 2.40, Sn23 2.57", "Si12": "Si145 2.34, Si28 2.35, Si24 2.37, Si11 2.40", "Si145": "H149 1.48, Cl147 2.05, Cl146 2.06, Si12 2.34", "H148": "Si11 1.49"}, "loewdin_charges_e": {"Si11": 0.12, "Si12": 0.0, "Si145": 0.81, "H148": -0.03, "mean of all atoms": 0.04}, "gap_eV": {"r²SCAN+rVV10": 0.66, "HSE06-D3(BJ)": 1.04}, "dipole_e_Å": -0.4}]}, "structures": {"about": "Positions in Å of the reacting groups and the atoms that hold them, with the vacuum along +z. The slab is periodic in its plane, so two bonded atoms may be printed a cell apart. The minima and saddles are r²SCAN+rVV10's.", "the path's start": "Si11 8.74 7.82 14.78; Si12 11.05 7.73 15.32; Sn23 7.70 5.61 14.00; Si24 11.43 5.88 13.84; Si27 7.83 9.73 13.79; Si28 11.45 9.52 13.80; Si145 7.98 7.24 17.64; Cl146 8.46 8.43 19.20; Cl147 6.07 6.58 17.74; H148 8.00 8.18 16.42; H149 8.93 6.14 17.48", "the saddle": "Si11 8.66 7.82 14.82; Si12 11.00 7.72 15.21; Sn23 7.71 5.59 13.99; Si24 11.43 5.84 13.81; Si27 7.83 9.76 13.80; Si28 11.45 9.55 13.79; Si145 9.32 7.78 17.53; Cl146 10.31 9.48 18.07; Cl147 7.76 7.69 18.90; H148 8.18 8.00 16.40; H149 9.92 6.45 17.66", "the path's end": "Si11 8.44 7.86 15.17; Si12 10.83 7.73 14.99; Sn23 7.72 5.68 14.01; Si24 11.42 5.79 13.77; Si27 7.84 9.69 13.82; Si28 11.44 9.60 13.71; Si145 12.12 7.77 16.94; Cl146 12.93 9.65 17.18; Cl147 11.01 7.29 18.60; H148 8.04 8.01 16.60; H149 13.26 6.83 16.88"}, "notes_on_the_results": {"doubts": ["The program warned of the lowest product in HSE06-D3(BJ) (dispersion reference change)."]}, "run_times": ["relaxations with the learned potential PET-MAD and D3(BJ) (144 atoms): 39 s on 8 vCPUs (AMD EPYC).", "r²SCAN+rVV10 relaxation in our DFT code, with the learned potential PET-MAD choosing the steps, 11 runs (144 to 149 atoms): 63 to 225 s each on 16 vCPUs (AMD EPYC, Intel Xeon).", "r²SCAN+rVV10 single point in our DFT code, with a search for lower electronic states, 14 runs (144 to 149 atoms): 145 to 328 s each on 16 vCPUs (AMD EPYC, Intel Xeon).", "search for the step's paths with the learned potential PET-MAD and D3(BJ), 2 runs (149 to 163 atoms): 1,848 to 5,555 s each on 16 vCPUs (AMD EPYC, Intel Xeon).", "r²SCAN+rVV10 relaxation of a molecule in our DFT code, with the learned potential PET-MAD choosing the steps (5 atoms): 17 s on 8 vCPUs (AMD EPYC).", "r²SCAN+rVV10 single point of a molecule in our DFT code, with a search for lower electronic states (5 atoms): 21 s on 8 vCPUs (AMD EPYC).", "r²SCAN+rVV10 search for saddles and their ends in our DFT code, with the learned potential PET-MAD choosing the steps (149 atoms): 1,259 s on 16 vCPUs (AMD EPYC).", "search for the lowest product with the learned potential PET-MAD and D3(BJ) (149 atoms): 297 s on 16 vCPUs (AMD EPYC).", "rev-vdW-DF2 single point in our DFT code, with a search for lower electronic states, 2 runs (144 to 149 atoms): 177 to 193 s each on 16 vCPUs (AMD EPYC 9755, Intel Xeon).", "RPBE single point in our DFT code, with a search for lower electronic states, 2 runs (144 to 149 atoms): 81 to 138 s each on 16 vCPUs (AMD EPYC, AMD EPYC 9755).", "HSE06-D3(BJ) single point in our DFT code, with a search for lower electronic states (149 atoms): 33 s on one H100.", "rev-vdW-DF2 single point of a molecule in our DFT code, with a search for lower electronic states (5 atoms): 11 s on 8 vCPUs (AMD EPYC).", "RPBE single point of a molecule in our DFT code, with a search for lower electronic states (5 atoms): 7 s on 8 vCPUs (AMD EPYC).", "HSE06-D3(BJ) single point of a molecule in our DFT code, with a search for lower electronic states (5 atoms): 16 s on 8 vCPUs (AMD EPYC).", "HSE06-D3(BJ) single point in our DFT code, with a search for lower electronic states (144 atoms): 19 s on one H200.", "rev-vdW-DF2 single points on 3 structures in our DFT code, with a search for lower electronic states (149 atoms): 372 s on 16 vCPUs (Intel Xeon).", "RPBE single points on 3 structures in our DFT code, with a search for lower electronic states (149 atoms): 254 s on 16 vCPUs (AMD EPYC).", "HSE06-D3(BJ) single points on 3 structures in our DFT code, with a search for lower electronic states (149 atoms): 69 s on one H200.", "r²SCAN+rVV10 force constants by finite differences in our DFT code, 4 runs (144 to 149 atoms): 597 to 1,140 s each on 16 vCPUs (AMD EPYC).", "r²SCAN+rVV10 force constants by finite differences in our DFT code (5 atoms): 58 s on 8 vCPUs (AMD EPYC)."]}